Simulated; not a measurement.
{"formula": "Ge3SbSe6", "space_group": "P2_1/m", "property": "orbital make-up of the electronic states", "method": {"name": "r²SCAN+rVV10, with Löwdin's projections of the states", "program": "our DFT code", "known_error": "In our tests on 61 crystals, our DFT code and VASP agreed within 0.05 eV on a centre and 1 point on a share nine times in ten, but another choice of orbitals often changes a share by 10 to 60% of itself, and typically moves a centre by 0.1 eV, or by 0.3 for an early metal's d and 0.7 for a metal's p."}, "notes": ["Our DFT code projects the states on free atoms' orbitals, made orthogonal by Löwdin's method, and our own script averages over energy, so counts and shares are approximate.", "A shell's centre is the mean energy of the middle 80% of its filled states, over all its element's atoms, and its marks are the means around their 10% and 90% points. Its count includes its share of the bonds, so a formally empty shell has one too.", "Energies are from the Fermi level, and states are counted down to −17 eV. A shell may have gaps between its marks, so its centre is a mean and needn't be a level. Weight in a distant band can pull a mark far out, and the centre too.", "Densities of states are of both spins, and are converged to about 5%, except beside narrow peaks and in dips. Those at the Fermi level are averaged over about 0.1 eV, so beside a steep edge they take in its tail.", "The rest of the states lies in shells that aren't named, such as most elements' outer s, or in no orbital, as between the atoms.", "These states are calculated without spin–orbit coupling, which would split Sb 5p and Se 4p."], "values": {"filled_shells": {"Ge 4s": {"electrons_per_atom": 1.6, "centre_eV": -7.94, "lower_mark_eV": -13.1, "upper_mark_eV": -1.6}, "Ge 4p": {"electrons_per_atom": 2.1, "centre_eV": null, "lower_mark_eV": null, "upper_mark_eV": -1.7}, "Sb 5s": {"electrons_per_atom": 1.9, "centre_eV": -8.94, "lower_mark_eV": -13.5, "upper_mark_eV": -2.2}, "Sb 5p": {"electrons_per_atom": 2.6, "centre_eV": null, "lower_mark_eV": null, "upper_mark_eV": -1.9}, "Se 4p": {"electrons_per_atom": 4.3, "centre_eV": -3.05, "lower_mark_eV": -6.8, "upper_mark_eV": -1.1}}, "states_at_the_fermi_level_per_eV_per_atom": 0.18, "mean_states_per_eV_per_atom_in_ranges_from_the_fermi_level": {"−1.5 to 0 eV": 0.42, "−0.3 to 0 eV": 0.17, "0 to 0.3 eV": 0.26, "0 to 1.5 eV": 0.23}, "shares_at_the_fermi_level_percent": {"Se 4p": 61, "Ge 4s": 21, "Ge 4p": 7, "Sb 5p": 5, "Sb 5s": 1, "the rest": 4}, "states_at_the_fermi_level_per_eV_per_atom_of_its_element": {"Ge 4s": 0.13, "Ge 4p": 0.042, "Sb 5s": 0.019, "Sb 5p": 0.09, "Se 4p": 0.19}}, "structure": {"cell": {"a": 11.3, "b": 3.665, "c": 12.692, "beta": 106.16}, "sites": [["Ge", "2e", 0.068, 0.25, 0.3678], ["Ge", "2e", 0.4198, 0.25, 0.8839], ["Ge", "2e", 0.6432, 0.25, 0.5455], ["Sb", "2e", 0.8445, 0.25, 0.0407], ["Se", "2e", 0.2713, 0.25, 0.3121], ["Se", "2e", 0.3969, 0.25, 0.0735], ["Se", "2e", 0.4426, 0.25, 0.5996], ["Se", "2e", 0.7418, 0.25, 0.2067], ["Se", "2e", 0.8466, 0.25, 0.4928], ["Se", "2e", 0.9948, 0.25, 0.8601]], "relaxed_in": "r²SCAN+rVV10", "starting_structure": "a calculated one from the Alexandria database"}, "ground_state": {"method": "r²SCAN+rVV10", "program": "our DFT code", "energy_above_hull_meV_per_atom": 107, "magnetic_order": "none"}, "notes_on_the_results": {"notes": ["Part of Ge 4p lies far down, among the s bands, which pull its lower mark down to −13.7 eV, and can pull its centre too, which comes out at −5.06 eV, so neither is given as a value.", "Part of Sb 5p lies far down, among the s bands, which pull its lower mark down to −11.5 eV, and can pull its centre too, which comes out at −4.48 eV, so neither is given as a value.", "Within 1.5 eV of the Fermi level the density of states, per eV and atom and averaged over about 0.1 eV, is highest (0.87) at the lower end of that range. Within 1.5 eV of the Fermi level it is lowest (0.12) at +1.15 eV."]}, "run_times": {"this_property": ["Our DFT code, r²SCAN+rVV10 single point with density of states (20 atoms, 120 k-points, 648-point k-mesh for the density of states): 1.8 min on 16 vCPUs (AMD EPYC)."]}}